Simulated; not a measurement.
{"formula": "CaYPd4", "space_group": "F-43m", "property": "electric field gradients and quadrupole couplings", "method": {"name": "r²SCAN", "program": "our DFT code", "known_error": "In our tests on 74 crystals, 83 quadrupole couplings of various elements lay typically 10% from the measured ones, and within 25% four times in five, though small ones can be far off."}, "notes": ["The gradients are for atoms at rest. Vzz is the tensor's principal value of largest size. A coupling is the size of eQVzz/h, for the isotope's tabulated quadrupole moment Q (Stone, IAEA, INDC(NDS)-0833, 2021).", "The gradient at Pd is what is left of large parts that cancel. In our repeats of gradients over 0.3 × 10²¹ V/m² that passed our other checks, our DFT code's and VASP's sizes differed by over a quarter at 3 of 36 sites of Pd and 12 of 55 of Pt."], "structure": {"cell": {"a": 7.656}, "sites": [["Ca", "4a", 0, 0, 0], ["Y", "4c", 0.25, 0.25, 0.25], ["Pd", "16e", 0.625, 0.625, 0.625]], "relaxed_in": "r²SCAN", "starting_structure": "a calculated one from the Alexandria database"}, "values": {"sites": {"Ca": {"Vzz_1e21_V_per_m2": 0.0}, "Y": {"Vzz_1e21_V_per_m2": 0.0}, "Pd": {"Vzz_1e21_V_per_m2": -10.4, "asymmetry": 0.0, "Vzz_axis": "along ⟨111⟩", "isotope": "105Pd", "quadrupole_coupling_size_MHz": 167, "highest_NQR_line_MHz": 50.0}}}, "ground_state": {"method": "r²SCAN", "program": "our DFT code", "energy_above_hull_meV_per_atom": 54, "magnetic_order": "none"}, "notes_on_the_results": {"notes": ["Among the atoms of Pd, Vzz lies along 4 different directions.", "By Löwdin's projections, Pd's d orbitals hold 9.35 electrons, and dxy + dx²−y² − (dxz + dyz)/2 − dz² is +0.04, with z along the axis of Vzz. These counts move charge from anions to cations, so they compare only between sites with like neighbours, and to about 0.03 electron. A positive imbalance makes Vzz more positive, but uneven p orbitals, which aren't counted, often outweigh it."]}, "run_times": {"this_property": ["Our DFT code, r²SCAN single point with electric field gradients, 2 runs (6 atoms): 16 s (12×12×12 k-mesh) and 26 s (15×15×15 k-mesh) on 4 vCPUs (AMD EPYC).", "Our DFT code, r²SCAN single point (6 atoms, 9×9×9 k-mesh): 11 s on 4 vCPUs (AMD EPYC).", "Together these used 3.5 vCPU-minutes."]}}